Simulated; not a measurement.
{"formula": "YbAl2Ge2", "space_group": "P-3m1", "property": "surface energy and work function", "of": {"face": "(1 0 -1 2)", "termination": "Ge, with Al at 0.28 Å beneath it as cut"}, "method": {"name": "r²SCAN on a slab", "program": "dft", "known_error": "In our r²SCAN tests, work functions were 0.2 eV too low on average and up to 0.7 (37 faces of 16 crystals), and five elements' mean surface energies within 21% of measurement; compounds' are untested."}, "notes": ["The surface stress is rough: in our test on one face of a metal, it went from 0.8 to 1.9 N/m with the mesh and the thickness.", "The cut breaks 9.6 Al–Ge (2.53 to 2.60 Å), 9.6 Yb–Al (3.49 Å) and 4.8 Yb–Ge (2.98 Å) bonds per nm², besides 4.8 Al–Al (3.04 Å) contacts, for the two new faces together.", "The slab is bare and stoichiometric. A learned potential (PET-OMat) chose its cut and starting positions, from which r²SCAN relaxed it. A reconstruction may have been missed, and no other thickness was tried.", "The values leave out spin–orbit coupling.", "The remaining notes are on the crystal's structure and ground state.", "r²SCAN binds trivalent Yb too weakly, by about 0.6 eV for each Yb atom beyond its usual error, and divalent YbCl₂ by 0.4, in our tests against measurement. It also puts Yb's filled 4f levels too high, which narrows the gap of a compound of divalent Yb or closes it."], "caution": "The crystal's structure or ground state is in some doubt; see the notes after the results.", "structure": {"cell": {"a": 4.179, "c": 6.878}, "sites": [["Yb", "1a", 0, 0, 0], ["Al", "2d", "1/3", "2/3", 0.3661], ["Ge", "2d", "1/3", "2/3", 0.7446]], "relaxed_in": "r²SCAN", "starting_structure": "a measured one from the Crystallography Open Database", "slab": {"atoms": 30, "thickness_A": 15.0, "surface_cell": {"a": 4.18, "b": 9.98, "gamma": 90.0}}}, "values": {"surface_energy_J_per_m2": 0.98, "work_function_eV": 4.28, "tensile_surface_stress_averaged_over_directions_N_per_m": 1.8, "outer_atoms_move_out_from_slab_middle_A": {"Ge": 0.01}}, "ground_state": {"method": "r²SCAN", "program": "dft", "energy_above_hull_meV_per_atom": 0, "magnetic_order": "none"}, "notes_on_the_results": {"notes": ["The remaining notes are on the crystal's structure and ground state.", "Spin–orbit coupling takes the ground state's density of states at the Fermi level from 0.36 to 1.95 per eV per atom. So large a change may come from a sharp peak, and is then unreliable."]}, "run_times": {"this_property": ["The learned potential PET-OMat, first guess at the structure, which DFT may not use (5 atoms): 8 s on 4 vCPUs (Intel Xeon).", "The learned potential PET-OMat, screening and relaxations of candidate slabs, 3 runs (at most 112 atoms): from 28 s (1 face) to 3.7 min (12 faces) on 16 vCPUs (AMD EPYC), summing to 4.8 min.", "r²SCAN relaxation in a fixed cell, 4 runs (cell with vacuum): from 6 s (10 atoms, 81 k-points, 4 steps) to 44 s (40 atoms, 25 k-points, 6 steps) on 16 vCPUs (AMD EPYC), summing to 2.2 min.", "r²SCAN single point, 4 runs: from 24 s (10 atoms, 882 k-points) to 45 s (30 atoms, 78 k-points, cell with vacuum) on 16 vCPUs, summing to 2.0 min.", "r²SCAN single point, 4 runs: from 11 s (10 atoms, 169 k-points, cell with vacuum) to 37 s (5 atoms, 1,872 k-points) on 4 vCPUs (AMD EPYC), summing to 84 s.", "Together these used 2.5 vCPU-hours.", "These runs were for 4 cuts of its faces together."]}}